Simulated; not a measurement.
{"formula": "AgPdGaF6", "space_group": "P4_2nm", "property": "altermagnetism and spin splitting", "method": {"name": "r²SCAN", "program": "dft", "known_error": "Its classing of a given order agreed with a second analysis for all 137 antiferromagnets in our tests, so it is as sure as the calculated order and structure."}, "notes": ["These values belong to the calculated collinear order, which may well not be the real one, and another order would have others.", "In the calculated order, spins are opposed in half of the Pd–Pd pairs at 5.03 Å and in half at 6.05 Å. The real crystal's pattern can be another.", "The remaining notes are on the crystal's structure and ground state.", "r²SCAN can choose the wrong magnetic order, or give one to a crystal that really has none."], "caution": "The crystal's structure or ground state is in some doubt; see the notes after the results.", "values": {"is_altermagnet": false, "largest_spin_moment_within_a_sphere_μB": 1.43, "best_other_order_less_best_altermagnet_meV_per_magnetic_atom": -3.3}, "structure": {"cell": {"a": 5.027, "c": 9.797}, "sites": [["Ag", "2a", 0, 0, 0], ["Pd", "2a", 0, 0, 0.3255], ["Ga", "2a", 0, 0, 0.6639], ["F", "4c", 0.1726, 0.1726, 0.5134], ["F", "4c", 0.1943, 0.1943, 0.798], ["F", "4c", 0.2345, 0.2345, 0.1752]], "relaxed_in": "r²SCAN", "starting_structure": "a calculated one from the Alexandria database"}, "ground_state": {"method": "r²SCAN", "program": "dft", "energy_above_hull_meV_per_atom": 54, "magnetic_order": "antiferromagnetic"}, "notes_on_the_results": {"notes": ["It isn't an altermagnet, since a translation takes one spin's atoms to the other's, which makes the two spins' bands the same at every k-point. Of the orders that were searched, the best altermagnet lies 3.3 meV per Pd higher. That compares the best order of each sort on the structure and k-points of the search's rougher runs, and so leaves out what each gains by relaxing.", "The remaining notes are on the crystal's structure and ground state.", "Without a U, the gap in r²SCAN of a compound with moments on an open d shell can be several times too narrow."]}}